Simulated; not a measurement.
{"formula": "Sc2RhGe", "space_group": "P2_1/m", "property": "orbital make-up of the electronic states", "method": {"name": "r²SCAN, with Löwdin's projections of the states", "program": "our DFT code", "known_error": "In our tests on 61 crystals, our DFT code and VASP agreed within 0.05 eV on a centre and 1 point on a share nine times in ten, but another choice of orbitals often changes a share by 10 to 60% of itself, and typically moves a centre by 0.1 eV, or by 0.3 for an early metal's d and 0.7 for a metal's p."}, "notes": ["Our DFT code projects the states on free atoms' orbitals, made orthogonal by Löwdin's method, and our own script averages over energy, so counts and shares are approximate.", "A shell's centre is the mean energy of the middle 80% of its filled states, over all its element's atoms, and its marks are the means around their 10% and 90% points. Its count includes its share of the bonds, so a formally empty shell has one too.", "Energies are from the Fermi level, and states are counted down to −12 eV, or −17 for Sc 3d, Ge 4s and Ge 4p. A shell may have gaps between its marks, so its centre is a mean and needn't be a level. Weight in a distant band can pull a mark far out, and the centre too.", "Densities of states are of both spins, and are converged to about 5%, except beside narrow peaks and in dips. Those at the Fermi level are averaged over about 0.1 eV, so beside a steep edge they take in its tail.", "The rest of the states lies in shells that aren't named, such as most elements' outer s, or in no orbital, as between the atoms. Most metals' empty p shells aren't projected on, so their neighbours' counts and shares take in part of that weight.", "The d shell of Sc is wide enough to take in part of the neighbours' states, so its weight in the filled states and at the Fermi level can be too high."], "values": {"filled_shells": {"Sc 3d": {"electrons_per_atom": 1.8, "centre_eV": -2.03, "lower_mark_eV": -4.9, "upper_mark_eV": -0.4}, "Rh 4d": {"electrons_per_atom": 8.4, "centre_eV": -2.58, "lower_mark_eV": -3.7, "upper_mark_eV": -1.3}, "Ge 4s": {"electrons_per_atom": 1.5, "centre_eV": -8.87, "lower_mark_eV": -9.5, "upper_mark_eV": -4.8}, "Ge 4p": {"electrons_per_atom": 3.3, "centre_eV": -2.77, "lower_mark_eV": -4.5, "upper_mark_eV": -0.6}}, "states_at_the_fermi_level_per_eV_per_atom": 0.39, "mean_states_per_eV_per_atom_in_ranges_from_the_fermi_level": {"−1.5 to 0 eV": 0.68, "−0.3 to 0 eV": 0.45, "0 to 0.3 eV": 0.38, "0 to 1.5 eV": 0.63}, "shares_at_the_fermi_level_percent": {"Sc 3d": 52, "Ge 4p": 19, "Rh 4d": 14, "Ge 4s": 1, "the rest": 14}, "states_at_the_fermi_level_per_eV_per_atom_of_its_element": {"Sc 3d": 0.41, "Rh 4d": 0.21, "Ge 4s": 0.017, "Ge 4p": 0.29}}, "structure": {"cell": {"a": 5.478, "b": 4.375, "c": 6.604, "beta": 113.05}, "sites": [["Sc", "2e", 0.1888, 0.25, 0.4203], ["Sc", "2e", 0.2306, 0.25, 0.9083], ["Rh", "2e", 0.6465, 0.25, 0.3015], ["Ge", "2e", 0.6775, 0.25, 0.7954]], "relaxed_in": "r²SCAN", "starting_structure": "a calculated one from the Alexandria database"}, "ground_state": {"method": "r²SCAN", "program": "our DFT code", "energy_above_hull_meV_per_atom": 81, "magnetic_order": "none"}, "notes_on_the_results": {"notes": ["Within 1.5 eV of the Fermi level the density of states, per eV and atom and averaged over about 0.1 eV, is highest (1.05) at the upper end of that range. Within 1.5 eV of the Fermi level it is lowest (0.32) at +0.50 eV."]}, "run_times": {"this_property": ["Our DFT code, r²SCAN single point with density of states (8 atoms, 336 k-points, 2,145-point k-mesh for the density of states): 24 s on 16 vCPUs (AMD EPYC)."]}}